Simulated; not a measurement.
{"formula": "La2Co3IrP4", "space_group": "P-4m2", "property": "Bader charges", "method": {"name": "r²SCAN, with Bader's analysis of the density", "program": "our DFT code", "known_error": "In our tests on over 100 crystals, our DFT code's and VASP's mean charges of an element differed by 0.01 e in the median, and by about 0.3 e at most, in perchlorates, where our DFT code's match a calculation with all the electrons."}, "notes": ["Sites are numbered by element in the order of the structure's list, and are given only where an element's atoms differ by 0.05 e or more.", "A Bader charge is not an oxidation state: in a salt it's usually smaller, and in an alloy it also counts how the atoms share the space.", "Our own script averages the atoms' charges, and gives any maximum of the density on a bond between two like atoms of a non-metal or metalloid to those atoms.", "Electrons between the atoms, as in an electride, count as an atom's unless the density has a maximum there.", "The values leave out spin–orbit coupling.", "The remaining notes are on the crystal's structure and ground state.", "r²SCAN puts the magnetic metals Cr, Fe and Co too low in energy beside many of their compounds, so one that has been made can seem unstable, most of all where that element is among its competing phases.", "r²SCAN can give a metal moments that are too large, or that the real one lacks, and can choose the wrong order."], "values": {"mean_charges_e": {"La": 1.55, "Co": 0.04, "Ir": -0.65, "P": -0.64}, "charges_of_unlike_sites_e": {"Co1": 0.22, "Co2": -0.06}, "mean_basin_volumes_Å3": {"La": 18.7, "Co": 11.8, "Ir": 18.7, "P": 16.0}}, "structure": {"cell": {"a": 4.081, "c": 9.32}, "sites": [["La", "2g", 0, 0.5, 0.262], ["Co", "1a", 0, 0, 0], ["Co", "2g", 0, 0.5, 0.6064], ["Ir", "1b", 0.5, 0.5, 0], ["P", "1c", 0.5, 0.5, 0.5], ["P", "1d", 0, 0, 0.5], ["P", "2g", 0, 0.5, 0.8641]], "relaxed_in": "r²SCAN", "starting_structure": "a calculated one from the Alexandria database"}, "ground_state": {"method": "r²SCAN", "program": "our DFT code", "energy_above_hull_meV_per_atom": 54, "magnetic_order": "antiferromagnetic"}, "run_times": {"this_property": ["Our DFT code, r²SCAN single point with Bader charges (20 atoms, 288 k-points, spin-polarised): 96 s on 16 vCPUs (AMD EPYC)."]}}